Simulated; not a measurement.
{"formula": "Ta2WTe4Se2", "space_group": "P3m1", "property": "magnetic moments under pressure", "method": {"name": "r²SCAN+rVV10, from cells of slightly less and more volume with the shape and atoms relaxed, at 0 K", "program": "dft", "known_error": "In our tests of r²SCAN on three strongly magnetic metals, the net moment's fall with pressure was within 12% of the measured one in two of them, but three times too small in YFe₂, and in 29 crystals whose d ln m/d ln V was 1 or more, another meta-GGA found no magnetic order in half, and typically differed by a factor of two in the rest."}, "notes": ["Its molecules, chains or layers are only weakly bound to one another, so the modulus, and any slope per GPa, is rough.", "The values leave out spin–orbit coupling.", "The remaining notes are on the crystal's structure and ground state.", "The magnetic orders were compared without spin–orbit coupling, which is strong on Ta, and can change which is lowest.", "r²SCAN+rVV10 can give a metal moments that are too large, or that the real one lacks, and can choose the wrong order."], "caution": "Some of these results are doubtful; see the notes after them.", "structure": {"cell": {"a": 3.54, "c": 21.415}, "sites": [["Ta", "1a", 0, 0, 0], ["Ta", "1b", "1/3", "2/3", 0.3352], ["W", "1a", 0, 0, 0.6524], ["Te", "1a", 0, 0, 0.2478], ["Te", "1a", 0, 0, 0.4229], ["Te", "1b", "1/3", "2/3", 0.0874], ["Te", "1b", "1/3", "2/3", 0.9123], ["Se", "1b", "1/3", "2/3", 0.5782], ["Se", "1b", "1/3", "2/3", 0.7266]], "relaxed_in": "r²SCAN+rVV10", "starting_structure": "a calculated one from the Alexandria database"}, "values": {"log_moment_slope_with_log_volume": 0.9, "hydrostatic_bulk_modulus_GPa": 30.1}, "ground_state": {"method": "r²SCAN+rVV10", "program": "dft", "energy_above_hull_meV_per_atom": 105, "magnetic_order": "ferrimagnetic", "kind_of_order_is_decided_in_this_method": false}, "notes_on_the_results": {"notes": ["With 2% less and more volume (steps of 0.02 in ln V), and the shape and atoms relaxed, in the same magnetic order, the pressure changes by +0.67 and −0.53 GPa, which is a bulk modulus of 30.1 GPa. Each 1% of volume changes a by 0.16% and c by 0.69%.", "The integral of the spin density's size, which is 0.19 μB per atom, changes by −2.22% when squeezed and by +1.38% when stretched, so d ln m/d ln V is 0.90. The net moment changes by +0.002 and −0.005 μB per formula unit.", "Its elastic constants didn't settle whether the structure is mechanically stable, and these results are for it with its symmetry kept.", "The remaining notes are on the crystal's structure and ground state.", "The magnetic order is undecided, since the lowest states are too close to rank with confidence. Its opposed Ta moments are equal, as in an antiferromagnet, and it counts as ferrimagnetic only because no symmetry relates their sites.", "Spin–orbit coupling takes the ground state's density of states at the Fermi level from 0.28 to 0.53 per eV per atom. So large a change may come from a sharp peak, and is then unreliable.", "Spin–orbit coupling takes the ground state's largest spin moment from 0.39 to 0.24 μB."]}, "run_times": {"this_property": ["r²SCAN+rVV10 relaxation in a fixed cell, 7 runs (9 atoms, 450 k-points, spin-polarised): from 12 s (1 step) to 83 s (3 steps) on 16 vCPUs, summing to 6.6 min."]}}